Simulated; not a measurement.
{"formula": "Mg3Ru2PtSn3", "space_group": "P-62m", "property": "band gap", "method": {"name": "HSE06, without phonons or spin–orbit coupling", "program": "dft", "known_error": "In our tests HSE06 closed several narrow gaps, of up to 0.3 eV, and an optical one of 0.75 eV. A zero can also be false where the real crystal has a lower symmetry."}, "structure": {"cell": {"a": 7.468, "c": 3.303}, "sites": [["Mg", "3f", 0.2738, 0, 0], ["Ru", "2c", "1/3", "2/3", 0], ["Pt", "1b", 0, 0, 0.5], ["Sn", "3g", 0.6167, 0, 0.5]], "relaxed_in": "r²SCAN", "starting_structure": "a calculated one from the Alexandria database"}, "values": {"band_gap_eV": 0.0, "band_gap_with_spin_orbit_eV": null}, "ground_state": {"method": "r²SCAN", "program": "dft", "energy_above_hull_meV_per_atom": 80, "band_gap_eV": 0.0, "band_gap_with_spin_orbit_eV": 0.0, "magnetic_order": "none"}, "notes_on_the_results": {"notes": ["HSE06 with spin–orbit coupling wasn't run, since so plain a metal would have no gap with it either."]}, "run_times": {"this_property": ["HSE06 single point with band energies (9 atoms, 128 k-points, bands at 6 k-points): 58 s on 16 vCPUs (Intel Xeon)."]}}